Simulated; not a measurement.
{"formula": "Fr2Pu2O7", "space_group": "C2/m", "property": "refractive index and optical absorption", "method": {"name": "r²SCAN by independent particles, moved to HSE06's gap, without excitons, local fields, phonons or spin–orbit coupling", "program": "dft", "known_error": "We have no test on magnets, and in our tests on 54 other crystals with direct gaps over 1.2 eV, it missed the refractive index measured below the gap by 3% on average."}, "notes": ["Spin–orbit coupling, which is left out, splits a partly filled f shell, and may change the gap and this spectrum markedly.", "The onsets share the error of HSE06's gap. We have no test on such magnets, and in our tests on four magnetic dioxides of actinides HSE06 missed the measured gap by 0.3 eV on average.", "Coordinates of k are in the reciprocal axes of the conventional cell.", "The remaining notes are on the crystal's structure and ground state.", "Nearly all the compounds of Fr from which the hull is built are copies of like elements' compounds, so a missing competing phase is likelier than usual.", "A partly filled 5f shell has several states in r²SCAN, and a calculation can end in one that is up to 0.1 eV per atom above the lowest, with another gap and another ranking of the magnetic orders.", "r²SCAN puts the filled 5f levels of plutonium too high and the empty ones too low, so the real gap may be much wider than r²SCAN's, as it was by 1.5 to 2 eV in our tests of three dioxides.", "With spin–orbit coupling a gap in r²SCAN is usually too narrow, so it needn't be nearer the real one than the gap without.", "r²SCAN can choose the wrong magnetic order, or give one to a crystal that really has none."], "caution": "Some of these results are doubtful; see the notes after them.", "values": {"refractive_index_at_long_wavelengths": 2.07, "electronic_permittivity": 4.26, "refractive_index_at_589_nm": 2.32, "refractive_index_at_589_nm_by_polarisation": {"perpendicular to the ab plane": 2.1, "along b": 2.33, "along a": 2.51}, "birefringence_at_long_wavelengths": 0.115, "birefringence_at_589_nm": 0.406, "abbe_number": null, "onset_of_direct_absorption_at_1_per_μm_eV": 2.32, "onset_above_band_gap_eV": 0.0, "onset_of_direct_absorption_at_10_per_μm_eV": 2.34, "direct_absorption_at_589_nm_per_μm": 0, "efficiency_of_an_ideal_solar_cell_0.5_μm_thick_by_direct_absorption_percent": 16.2}, "structure": {"cell": {"a": 14.293, "b": 4.412, "c": 7.614, "beta": 114.18}, "sites": [["Fr", "4i", 0.4046, 0, 0.6162], ["Pu", "4i", 0.1509, 0, 0.9918], ["O", "2a", 0, 0, 0], ["O", "4i", 0.0931, 0, 0.7309], ["O", "4i", 0.2066, 0, 0.2525], ["O", "4i", 0.3119, 0, 0.0025]], "relaxed_in": "r²SCAN", "starting_structure": "a guess, made by putting other elements into another crystal's structure, with its cell estimated from like compounds, by learned potentials and a fit to DFT's volumes"}, "ground_state": {"method": "r²SCAN", "program": "dft", "energy_above_hull_meV_per_atom": 0, "magnetic_order": "ferromagnetic", "kind_of_order_is_decided_in_this_method": false}, "notes_on_the_results": {"notes": ["Every transition is moved up by 1.48 eV, which makes the least direct gap 2.32 eV, as in HSE06. That is also its band gap.", "The transition across r²SCAN's least direct gap, at the zone-boundary point k = (0.5, 0.5, 0), is weak: its Kane energy 2|p|²/m is 0.07 eV, as a mean over polarisations. No transition at that point up to 3.0 eV higher has a mean Kane energy of 1 eV. But absorption is strong just above that gap, so the transition across the least direct gap doesn't describe the edge.", "Some polarisation reaches 1 per μm at 2.32 eV, and at 3.22 eV all of them do, a spread of 0.91 eV. The first polarisation lies along b and the last nearly perpendicular to the ab plane, 84° apart.", "Up to 9 eV, the mean ε₂, smoothed by 0.1 eV, has 5 peaks, of which the lowest in energy and the most prominent are 2.1 at 2.4 eV, 2.2 at 2.8 eV, 1.9 at 4.0 eV and 2.9 at 7.4 eV.", "The mean index doesn't rise from 656 nm to 486, where it is 2.22 and 2.13, so it has no Abbe number.", "Sunlight (AM1.5G) offers 8.7 mA/cm² above the band gap of 2.32 eV, of which a film 500 nm thick on a mirror, with no reflection at its front, absorbs 8.7. With only the radiative loss of a perfect absorber with that gap, a film's efficiency would be 16.2%. That is as uncertain as the absorption near the edge.", "The shift exceeds the gap that it corrects, so the strength of the absorption near the edge is uncertain. Where that absorption is strong, the index is uncertain too, even at long wavelengths. In a magnet one shift for all transitions is crude, and those within an ion's own shell, which colour many such crystals, are missing. Its magnetic order, with its orbitals, has less symmetry than the given structure, and so adds to any difference between polarisations. Domains, or warmth, would average that part out. With Pu, spin–orbit coupling could lower the edge by anything from almost nothing to about 1.2 eV, and no value from this spectrum is corrected for that. If p, d or f levels of Pu form a band edge, spin–orbit coupling mixes them, which can brighten a weak or forbidden transition, though not one that parity forbids, and can shrink the spread between polarisations. r²SCAN misplaces the f levels of Pu, so the transitions from or to them are unreliable.", "The remaining notes are on the crystal's structure and ground state.", "The ground state's moments on plutonium are the spins alone, without the orbital moments that spin–orbit coupling brings. The real moments on plutonium, and their order, may be quite different, or they may vanish.", "The magnetic order is undecided, since an order that lay near or below parallel spins in rougher runs has no final run on this structure.", "The gap depends on the magnetic order: on the k-points of the final runs in r²SCAN, an order with opposed spins at +13.0 meV per Pu has a gap about 0.4 eV wider than the given order's.", "A distortion to a lower symmetry strains the crystal by up to 0.3% and shifts atoms by up to 0.03 Å, which is averaged out in the structure that is given."]}, "run_times": {"this_property": ["HSE06 single point with band energies, 2 runs (11 atoms, 45 k-points, bands at 8 k-points, spin-polarised): 5.7 to 7.2 min each on 32 vCPUs.", "PBEsol+U single point, 2 runs (11 atoms, 12 k-points, spin-polarised): 12 s to 2.5 min each on 4 vCPUs (Intel Xeon).", "PBEsol+U search for the lowest filling of the orbitals (11 atoms, 12 k-points, spin-polarised, light settings): 2.5 min on 4 vCPUs (Intel Xeon).", "r²SCAN single point with independent-particle optics, 2 runs (11 atoms, 200 k-points, spin-polarised): 2.0 min (1 k-point for the optics, 40 empty bands) and 21 min (67 empty bands, k·p interpolation between the k-points) on 16 vCPUs (Intel Xeon).", "Together these used 13 vCPU-hours."]}}